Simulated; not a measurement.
{"formula": "WO3", "space_group": "P6/mmm", "property": "surface energy and band edges", "of": {"face": "(1 0 -1 0)", "termination": "half a plane of WO, with 2 O at 1.37 Å beneath it as cut"}, "method": {"name": "r²SCAN on a slab, with HSE06 for the band edges that are marked so", "program": "dft", "known_error": "In our tests on ten faces, ionisation energies were on average 0.4 eV off in HSE06 and 0.8 in r²SCAN, and up to 1.1 and 1.7 too low (MgO), and seven faces' affinities 0.3 and 0.4 eV off on average, and up to 0.9 and 1.2; the surface energy is untested."}, "notes": ["The cut leaves half of one plane on each side, and a face that ends in a whole plane can have very different values.", "The cut breaks 10.7 W–O (1.90 Å) bonds per nm², for the two new faces together.", "The slab is bare and stoichiometric. A learned potential (PET-OMat) chose its cut and starting positions, from which r²SCAN relaxed it, with its middle held. A reconstruction may have been missed.", "The values leave out spin–orbit coupling."], "caution": "Some of these results are doubtful; see the notes after them.", "values": {"surface_energy_J_per_m2": 0.23, "ionisation_energy_eV": 8.33, "electron_affinity_eV": 7.36, "ionisation_energy_hse06_eV": 9.11, "electron_affinity_hse06_eV": 7.36, "gap_at_face_eV": 0.97, "tensile_surface_stress_averaged_over_directions_N_per_m": 1.0, "outer_atoms_move_out_from_slab_middle_A": {"W": -0.95, "O": 0.73}}, "measured": ["Measured on WO3 (P21/c): electron affinity 6.4 eV."], "structure": {"cell": {"a": 7.381, "c": 3.797}, "sites": [["W", "3f", 0.5, 0, 0], ["O", "3g", 0.5, 0, 0.5], ["O", "6l", 0.2142, 0.4284, 0]], "relaxed_in": "r²SCAN", "starting_structure": "a calculated one from the Materials Project", "slab": {"atoms": 72, "thickness_A": 19.2, "surface_cell": {"a": 7.38, "b": 7.59, "gamma": 90.0}}}, "ground_state": {"method": "r²SCAN", "program": "dft", "energy_above_hull_meV_per_atom": 48, "magnetic_order": "none"}, "notes_on_the_results": {"notes": ["Relaxing forms new W–O bonds of 1.91 Å in place of severed ones.", "It moves W atoms by up to 2.1 Å, so the values are of a face that has rearranged, and may no longer end as it was cut.", "The surface stress isn't converged with thickness: a thinner slab gives 1.2 N/m.", "The remaining notes are on the crystal's structure and ground state.", "The crystal lies 48 meV per atom above another structure of this formula, a measured one (COD 2106293) in space group P-1.", "At its size, the gap in r²SCAN is typically 20 to 40% too narrow, by our tests, and can be under half the real one."]}, "run_times": {"this_property": ["The learned potential PET-OMat, first guess at the structure, which DFT may not use (12 atoms): 12 s on 4 vCPUs (AMD EPYC).", "The learned potential PET-OMat, screening and relaxations of candidate slabs (at most 128 atoms, 10 faces): 7.3 min on 16 vCPUs (AMD EPYC).", "r²SCAN relaxation in a fixed cell, 2 runs (9 k-points, cell with vacuum, 8 steps): 41 s (48 atoms) and 56 s (72 atoms) on 16 vCPUs (AMD EPYC).", "r²SCAN single point, 3 runs (cell with vacuum): from 19 s (48 atoms, 9 k-points) to 46 s (72 atoms, 16 k-points) on 16 vCPUs (AMD EPYC), summing to 1.7 min.", "r²SCAN single point (24 atoms, 96 k-points): 24 s on 4 vCPUs (AMD EPYC).", "r²SCAN single point with band energies (72 atoms, 16 k-points, bands at 16 k-points, cell with vacuum): 88 s on 16 vCPUs (AMD EPYC).", "r²SCAN single point with band energies, 2 runs (12 atoms, bands at 1 k-point): 6 s (112 k-points) and 8 s (128 k-points) on 4 vCPUs (AMD EPYC).", "HSE06 single point with band energies (12 atoms, 112 k-points, bands at 1 k-point): 26 s on 16 vCPUs (AMD EPYC).", "HSE06 single point (48 atoms, 9 k-points, cell with vacuum): 11 min on 16 vCPUs (AMD EPYC).", "Together these used 6.5 vCPU-hours."]}}